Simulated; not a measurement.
{"formula": "Nb5VIr2", "space_group": "P-4m2", "property": "Mössbauer parameters", "of": {"nucleus": "193Ir"}, "method": {"name": "r²SCAN", "program": "dft", "known_error": "These runs use's own PAW data, which differ from the ground state's."}, "notes": ["Spin–orbit coupling is left out, which can move the gradients at and beside Ir. In our tests it moved some heavy elements' by next to nothing, and Bi's in Bi₂Se₃ by over half.", "Where the asymmetry is near 1, the signs and Vzz's axis say little."], "values": {"sites": {"Ir": {"isomer_shift_mm_per_s": 1.77, "quadrupole_splitting_mm_per_s": 0.4, "Vzz_1e21_V_per_m2": 2.25, "asymmetry": 0.98}}}, "structure": {"cell": {"a": 5.105, "c": 5.066}, "sites": [["Nb", "1a", 0, 0, 0], ["Nb", "4k", 0.2488, 0.5, 0.2531], ["V", "1d", 0, 0, 0.5], ["Ir", "2g", 0, 0.5, 0.7483]], "relaxed_in": "r²SCAN", "starting_structure": "a calculated one from the Open Quantum Materials Database"}, "ground_state": {"method": "r²SCAN", "program": "dft", "energy_above_hull_meV_per_atom": 33, "magnetic_order": "none"}, "notes_on_the_results": {"notes": ["The parameters are for atoms at rest. Velocities are for the γ ray of 73 keV. The splitting has the sign of eQVzz, for the ground level's tabulated quadrupole moment Q of +751 mb (Stone, IAEA, INDC(NDS)-0833, 2021).", "At Ir the asymmetry is so near 1 that the quadrupole splitting and Vzz have no sign.", "By Löwdin's projections in the DFT code, Ir's d orbitals hold 7.80 electrons, and dxy + dx²−y² − (dxz + dyz)/2 − dz² is −0.02, with z along the axis of Vzz. These counts move charge from anions to cations, so they compare only between sites with like neighbours, and to about 0.03 electron. A positive imbalance makes Vzz more positive, but uneven p orbitals, which aren't counted, often outweigh it.", "The isomer shift is against Ir metal, from the density at the nucleus by a straight line that is fitted to the measured shifts of 7 sites. So few sites make the known error itself unsure, and five of them are complex ions, which we calculated in salts of our own choice."]}, "run_times": {"this_property": ["r²SCAN single point with electric field gradients (8 atoms, 2,816 k-points): 2.6 min on 4 vCPUs (Intel Xeon).", "r²SCAN single point with electric field gradients on a coarser k-mesh as a check (8 atoms, 1,400 k-points): 72 s on 4 vCPUs (Intel Xeon).", "r²SCAN single point (8 atoms, 640 k-points): 38 s on 4 vCPUs (Intel Xeon).", "Together these used 18 vCPU-minutes."]}}